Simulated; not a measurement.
{"formula": "Ru6Al5As", "space_group": "Immm", "property": "Mössbauer parameters", "of": {"nucleus": "99Ru"}, "method": {"name": "r²SCAN", "program": "dft", "known_error": "In our tests its isomer shifts missed 11 measured ones by 0.06 mm/s on average, of a range of 1.9."}, "notes": ["The parameters are for atoms at rest. Velocities are for the γ ray of 89.4 keV. The coupling is eQVzz, for the excited level's tabulated quadrupole moment Q of +231 mb (Stone, IAEA, INDC(NDS)-0833, 2021). A site's number counts its element's sites in the structure's order.", "The isomer shift is against Ru metal, from the density at the nucleus by a straight line that is fitted to the measured shifts of 11 sites. Four of those are complex ions, which we calculated in salts of our own choice. We haven't compared this nucleus's calculated couplings with measured ones."], "structure": {"cell": {"a": 4.215, "b": 5.972, "c": 12.65}, "sites": [["Ru", "4g", 0, 0.26, 0], ["Ru", "8l", 0, 0.2453, 0.3371], ["Al", "2b", 0, 0.5, 0.5], ["Al", "4i", 0, 0, 0.1655], ["Al", "4j", 0.5, 0, 0.3243], ["As", "2c", 0.5, 0.5, 0]], "relaxed_in": "r²SCAN", "starting_structure": "a calculated one from the Alexandria database"}, "values": {"sites": {"Ru1": {"isomer_shift_mm_per_s": -0.5, "quadrupole_coupling_mm_per_s": -0.16, "Vzz_1e21_V_per_m2": -2.06, "asymmetry": 0.31, "Vzz_axis": "along c"}, "Ru2": {"isomer_shift_mm_per_s": -0.45, "quadrupole_coupling_mm_per_s": 0.18, "Vzz_1e21_V_per_m2": 2.37, "asymmetry": 0.51, "Vzz_axis": "along its bonds to Al and As"}}, "mean_isomer_shift_mm_per_s": -0.46}, "ground_state": {"method": "r²SCAN", "program": "dft", "energy_above_hull_meV_per_atom": 0, "magnetic_order": "none"}, "notes_on_the_results": {"notes": ["At Ru1, a coarser mesh of k-points changes the quadrupole coupling by 0.02 mm/s.", "At Ru2, a coarser mesh of k-points changes the quadrupole coupling by 0.01 mm/s.", "By Löwdin's projections, Ru1's d orbitals hold 7.60 electrons, and dxy + dx²−y² − (dxz + dyz)/2 − dz² is −0.05, with z along the axis of Vzz; Ru2's d orbitals hold 7.64 electrons, and dxy + dx²−y² − (dxz + dyz)/2 − dz² is +0.08, with z along the axis of Vzz. These counts move charge from anions to cations, so they compare only between sites with like neighbours, and to about 0.03 electron. A positive imbalance makes Vzz more positive, but uneven p orbitals, which aren't counted, often outweigh it."]}, "run_times": {"this_property": ["r²SCAN single point with electric field gradients (12 atoms, 1,125 k-points): 12 s on 16 vCPUs (AMD EPYC).", "r²SCAN single point with electric field gradients (12 atoms, 540 k-points): 21 s on 4 vCPUs (AMD EPYC).", "r²SCAN single point (12 atoms, 540 k-points): 31 s on 4 vCPUs (AMD EPYC).", "Together these used 6.7 vCPU-minutes."]}}